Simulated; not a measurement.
{"formula": "SiO2", "space_group": "P6_322", "property": "barrier to an ion's migration", "of": {"ion": "O", "charge": -2, "mechanism": "interstitial", "path": "the easiest"}, "method": {"name": "a search for hops in the learned potential PET-MAD, which gave no path to be calculated in r²SCAN", "program": "UPET 0.3.1 and ASE 3.30", "known_error": "For insulators' own interstitials we have compared only four barriers with measurements, and plain r²SCAN was 0.2 to 0.4 eV too low for F in three fluorites, and 0.06 for Ag in AgBr."}, "notes": ["Within one search, any second potential only recalculates the energies, with no atom moved, and its figures aren't given here.", "The remaining notes are on the crystal's structure and ground state.", "The gap in r²SCAN is typically 20 to 30% too narrow, by our tests."], "caution": "The crystal's structure or ground state is in some doubt; see the notes after the results.", "structure": {"cell": {"a": 5.035, "c": 8.565}, "sites": [["Si", "4f", "1/3", "2/3", 0.063], ["O", "2c", "1/3", "2/3", 0.25], ["O", "6g", 0.4129, 0, 0]], "relaxed_in": "r²SCAN", "starting_structure": "a calculated one from the Materials Project"}, "values": {"barrier_eV": null}, "ground_state": {"method": "r²SCAN", "program": "dft", "energy_above_hull_meV_per_atom": 13, "magnetic_order": "none"}, "notes_on_the_results": {"notes": ["No barrier is given, since in the learned potential PET-MAD the atoms round the interstitial rearrange too far for it to be followed from site to site, which can be a sign that the crystal itself is unstable. That rests on structures that the potential relaxed and DFT didn't.", "The remaining notes are on the crystal's structure and ground state.", "The crystal lies 13 meV per atom above another structure of this formula, a measured one (COD 9005017) in space group P3_221."]}, "run_times": {"this_property": ["The learned potential PET-MAD, relaxations and nudged elastic bands for an interstitial's hops, unfinished (97 atoms): 3.3 min on 16 vCPUs (AMD EPYC)."]}}